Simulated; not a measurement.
{"material": "amorphous SiO₂/largely crystalline HfO₂ with an oxide layer of 75% Tb and 25% Sc", "family": "dipole layers between amorphous silica and largely crystalline hafnia", "design": {"dopant": "Sc", "codopant": "Tb", "share": 75}, "added_cations_1e14_per_cm2": {"Sc": 1.81, "Tb": 5.44}, "method": "Learned potentials made this structure. NEP89 quenched the two films, and PET-MAD relaxed them, and then, with every mass set to 25 u, melted the middle of the stack at 5000 K, held it at 3200 K for 4.5 ps, cooled it to 1400 K in 9 ps and then to 100 K, and relaxed it. r²SCAN in our DFT code at 500 eV (PAW, Γ point, dipole correction) then relaxed it for up to 12 steps, towards 0.12 eV/Å. Atoms tagged 0 stayed where the potentials put them, and those tagged 2 moved as one body. The undoped stacks' and crystalline oxides' values were calculated beforehand in our DFT code, with the same PAW files. A threshold shift is the vacuum step of a blank, which is the same stack with a layer of HfO₂, less this stack's. The learned potential is poor for open 4f shells, so it melted Y in place of Tb, and only the DFT relaxation tells the two apart. There Tb is trivalent, with its 4f electrons held in the core, so their levels are left out of the gap.", "check_against_measurements": "This method missed its check: for six elements, differences between mean shifts were 0.32 V off, where 0.25 was allowed and predicting no change gives 0.44. That supports a large change's direction, and not its size. The other quantities are unchecked. Measured with Sc alone, in other stacks: −0.05 V for a whole film of its oxide, with fixed charge taken out (Adachi et al., ECS Transactions 11(4), 157, 2007). No measured shift was compared for Tb.", "limits": "There is no silicon channel, gate metal or fixed charge, and the layer was put at the interface by hand. The potentials have no explicit long-range electrostatics. PET-MAD's energies favour large dipoles more than r²SCAN's do, so it probably exaggerates differences between layers. The slab's free faces can set its gap. The melt's height is fixed by an assumed volume for each oxide, which the added thickness mostly repeats.", "note": "This is one small glass. Its step scatters from glass to glass by 0.6 to 1.2 V, depending on the layer, so only the mean of many is a prediction. A state's shares are as our DFT code divides it among the atoms, and another division would give other shares.", "caution": "Some of these results are doubtful; see the notes after them.", "zero_of_the_shifts": "The blank only adds HfO₂ to HfO₂, which should shift nothing, yet its vacuum step lies 0.26 ± 0.05 V from that of the stack with no layer, for an unknown cause. So the zero of these shifts is unsure by about that much, and those from the blank were mostly more negative than the measured ones. This layer's mean shift is negative from the blank and positive from the stack with no layer, so the calculation doesn't show which way it moves a threshold.", "threshold_shift_of_all_cells_V": {"mean": -0.254, "standard_error": 0.078, "cells": 127, "mean_from_the_stack_with_no_layer": 0.014}, "r2SCAN": {"vacuum_step_hafnia_less_silica_eV": -1.477, "slab_gap_eV": 4.096, "highest_filled_state_shares": {"O": 0.94, "Si": 0.01, "Hf": 0.03, "Sc": 0.0, "Tb": 0.02}, "lowest_empty_state_shares": {"O": 0.39, "Si": 0.0, "Hf": 0.6, "Sc": 0.0, "Tb": 0.01}, "threshold_shift_V": 0.307, "largest_force_left_eV_per_angstrom": 0.101, "dopants": {"Sc": {"effective_coordination_number": 4.91, "oxygen_bond_angstrom": 2.077, "share_of_its_oxygens_on_Si": 0.3, "share_of_its_oxygens_on_Hf": 0.6}, "Tb": {"effective_coordination_number": 4.86, "oxygen_bond_angstrom": 2.255, "share_of_its_oxygens_on_Si": 0.33, "share_of_its_oxygens_on_Hf": 0.74}}, "Si_O_Si_bridges": 43, "oxygens_on_one_Si": 10, "O_O_bonds": 0}, "structure_from_the_learned_potentials": {"cell_angstrom": [10.5, 10.5, 29.0], "elements": "O O O O O Si Si O O O O O O O Si O O Si O O O Si Si Si Si O O Si O O O Si O Si O O O O O O O Si O O O Si O Si O O Si Si O O Si O Si O O Si Si O O O Si O Si O O Si O Si Hf Hf Hf Hf Hf O O O O Hf O O Hf O Hf Hf Hf O O O O Hf O Hf O O O O O O O O O O O O O O O Hf Hf O Hf O Hf O O O Hf O Hf O O O O Hf O Hf O Hf Hf Hf O O O O O O O O O Hf Sc O O O O Sc Tb O O Tb O O O Tb Tb Tb O O O Tb", "tags": "11101111001111100001111010001011000001101101100001000001001011000110000121212121212221212211122211122221221121121221221211112211111121221221221111111111111111111111", "positions_angstrom": [[4.965, 7.411, 11.282], [2.529, 8.146, 10.654], [2.113, 4.869, 10.061], [6.349, 4.383, 5.729], [7.045, 8.862, 9.41], [4.492, 4.668, 16.726], [1.56, 3.976, 11.308], [3.884, 9.249, 12.739], [3.03, 7.819, 6.081], [0.044, 4.913, 8.459], [10.221, 0.205, 10.019], [5.892, 5.003, 11.505], [8.441, 9.707, 11.724], [2.466, 4.128, 12.598], [3.537, 7.866, 11.913], [4.617, 9.996, 6.25], [5.6, 1.878, 5.735], [1.66, 4.864, 8.516], [2.139, 3.711, 7.483], [4.954, 3.31, 15.966], [7.557, 7.248, 11.472], [6.445, 3.453, 11.576], [2.49, 9.106, 9.371], [7.954, 4.515, 5.993], [6.173, 6.457, 10.871], [3.749, 8.804, 8.43], [10.024, 2.492, 7.415], [2.183, 3.877, 5.862], [6.418, 2.844, 10.054], [4.959, 3.397, 7.808], [0.532, 9.973, 12.502], [9.338, 3.133, 11.395], [3.728, 3.622, 5.433], [8.817, 10.15, 6.129], [9.662, 0.844, 5.398], [1.021, 2.878, 5.267], [1.15, 9.013, 8.428], [10.077, 3.505, 15.622], [6.384, 6.417, 9.257], [2.187, 6.271, 7.92], [0.003, 4.209, 11.739], [2.767, 1.47, 10.707], [5.723, 0.973, 8.208], [9.517, 8.296, 9.783], [2.535, 0.114, 9.909], [6.803, 7.678, 8.28], [1.872, 5.429, 5.454], [10.202, 9.527, 8.912], [5.679, 7.827, 7.111], [2.988, 1.279, 12.297], [5.149, 3.364, 6.181], [10.038, 2.383, 5.787], [9.385, 9.998, 7.63], [8.171, 4.303, 7.609], [5.798, 0.552, 6.626], [4.005, 2.18, 9.953], [9.48, 3.697, 8.357], [8.848, 3.365, 5.247], [7.978, 3.692, 12.042], [4.233, 8.568, 6.916], [8.138, 8.534, 10.6], [9.162, 3.074, 9.79], [7.244, 10.468, 6.246], [8.555, 5.945, 5.477], [9.135, 7.288, 6.196], [1.507, 2.48, 10.614], [5.29, 2.34, 9.002], [8.223, 7.359, 7.555], [0.26, 7.228, 6.374], [1.817, 6.752, 6.409], [8.934, 8.699, 5.394], [9.888, 0.135, 11.618], [0.955, 1.381, 23.317], [0.821, 2.085, 16.324], [3.55, 3.131, 22.232], [7.6, 8.448, 19.53], [8.798, 6.631, 22.209], [8.924, 3.061, 20.093], [2.433, 4.88, 21.936], [6.198, 3.473, 19.807], [7.678, 4.882, 21.924], [4.172, 1.484, 16.435], [4.92, 3.135, 23.705], [7.363, 10.126, 23.742], [6.215, 1.38, 23.328], [8.998, 9.945, 20.062], [3.551, 6.633, 22.229], [7.827, 0.079, 16.784], [8.796, 10.131, 22.208], [2.107, 3.129, 23.753], [2.457, 0.872, 17.368], [0.809, 0.54, 15.071], [2.564, 2.726, 15.587], [6.215, 4.881, 23.325], [10.165, 3.131, 23.684], [0.959, 4.879, 23.319], [0.939, 0.094, 19.634], [5.717, 5.182, 17.731], [9.453, 5.102, 17.965], [4.96, 1.387, 21.746], [4.96, 8.381, 21.745], [7.364, 6.631, 23.74], [2.106, 6.632, 23.746], [3.469, 10.084, 20.106], [7.679, 8.38, 21.921], [10.207, 1.384, 21.727], [10.425, 8.649, 17.724], [6.269, 6.984, 19.494], [10.208, 8.385, 21.729], [8.78, 9.567, 15.229], [3.396, 3.137, 20.13], [6.216, 8.379, 23.324], [4.606, 4.74, 19.578], [7.363, 3.132, 23.742], [0.959, 8.382, 23.316], [4.488, 8.386, 17.634], [3.548, 10.134, 22.228], [4.919, 10.134, 23.7], [6.13, 9.801, 19.884], [2.104, 10.132, 23.749], [2.582, 1.285, 19.301], [8.901, 6.948, 20.058], [6.093, 1.413, 19.787], [4.663, 1.439, 18.468], [10.166, 6.632, 23.683], [4.919, 6.633, 23.705], [6.158, 0.645, 15.889], [4.529, 8.382, 19.54], [3.895, 0.673, 14.626], [0.21, 9.208, 15.86], [0.865, 2.574, 18.593], [9.745, 1.374, 19.292], [8.796, 3.132, 22.209], [0.326, 8.59, 19.658], [2.432, 1.384, 21.934], [10.207, 4.88, 21.731], [9.754, 0.835, 17.235], [2.434, 8.385, 21.935], [4.958, 4.886, 21.746], [1.144, 5.653, 16.561], [10.163, 10.137, 23.682], [7.679, 1.381, 21.93], [7.879, 6.31, 15.584], [9.718, 5.398, 16.049], [2.192, 10.27, 13.612], [6.356, 8.41, 14.562], [4.201, 5.886, 15.7], [1.306, 6.97, 19.522], [9.536, 1.655, 12.038], [8.266, 7.776, 14.327], [5.604, 10.246, 13.751], [3.352, 4.486, 17.91], [3.782, 6.528, 20.104], [3.748, 2.9, 13.659], [2.854, 6.829, 12.886], [2.022, 8.762, 15.09], [7.439, 8.797, 17.559], [5.926, 7.292, 16.486], [7.893, 4.929, 19.404], [2.209, 6.664, 14.862], [10.247, 7.277, 14.921], [5.672, 2.53, 12.647], [7.654, 1.203, 18.556], [1.167, 5.058, 18.644]]}, "structure_after_r2SCAN": {"cell_angstrom": [10.5, 10.5, 29.0], "elements": "O O O O O Si Si O O O O O O O Si O O Si O O O Si Si Si Si O O Si O O O Si O Si O O O O O O O Si O O O Si O Si O O Si Si O O Si O Si O O Si Si O O O Si O Si O O Si O Si Hf Hf Hf Hf Hf O O O O Hf O O Hf O Hf Hf Hf O O O O Hf O Hf O O O O O O O O O O O O O O O Hf Hf O Hf O Hf O O O Hf O Hf O O O O Hf O Hf O Hf Hf Hf O O O O O O O O O Hf Sc O O O O Sc Tb O O Tb O O O Tb Tb Tb O O O Tb", "tags": "11101111001111100001111010001011000001101101100001000001001011000110000121212121212221212211122211122221221121121221221211112211111121221221221111111111111111111111", "positions_angstrom": [[5.0, 7.432, 11.174], [2.521, 8.183, 10.622], [2.116, 4.903, 10.055], [6.349, 4.383, 5.729], [7.033, 8.862, 9.408], [4.585, 4.686, 16.472], [1.519, 4.014, 11.277], [3.917, 9.298, 12.597], [3.03, 7.819, 6.081], [0.044, 4.913, 8.459], [10.193, 0.216, 10.001], [5.875, 4.978, 11.483], [8.408, 9.704, 11.7], [2.379, 4.193, 12.586], [3.585, 7.893, 11.823], [4.617, 9.996, 6.25], [5.6, 1.878, 5.735], [1.66, 4.864, 8.516], [2.139, 3.711, 7.483], [4.997, 3.316, 15.714], [7.571, 7.226, 11.462], [6.457, 3.429, 11.532], [2.488, 9.14, 9.347], [7.954, 4.515, 5.993], [6.183, 6.43, 10.844], [3.749, 8.804, 8.43], [10.024, 2.492, 7.415], [2.183, 3.877, 5.862], [6.446, 2.84, 10.009], [4.959, 3.397, 7.808], [0.497, 9.917, 12.439], [9.324, 3.124, 11.376], [3.728, 3.622, 5.433], [8.817, 10.15, 6.129], [9.662, 0.844, 5.398], [1.021, 2.878, 5.267], [1.15, 9.013, 8.428], [10.112, 3.62, 15.349], [6.431, 6.391, 9.238], [2.187, 6.271, 7.92], [-0.041, 4.234, 11.686], [2.734, 1.524, 10.622], [5.723, 0.973, 8.208], [9.518, 8.292, 9.781], [2.522, 0.166, 9.826], [6.803, 7.678, 8.28], [1.872, 5.429, 5.454], [10.202, 9.527, 8.912], [5.679, 7.827, 7.111], [2.952, 1.346, 12.205], [5.149, 3.364, 6.181], [10.038, 2.383, 5.787], [9.385, 9.998, 7.63], [8.171, 4.303, 7.609], [5.798, 0.552, 6.626], [4.004, 2.228, 9.928], [9.48, 3.697, 8.357], [8.848, 3.365, 5.247], [7.971, 3.691, 12.024], [4.233, 8.568, 6.916], [8.134, 8.522, 10.583], [9.146, 3.051, 9.774], [7.244, 10.468, 6.246], [8.555, 5.945, 5.477], [9.135, 7.288, 6.196], [1.474, 2.534, 10.538], [5.295, 2.344, 8.987], [8.223, 7.359, 7.555], [0.26, 7.228, 6.374], [1.817, 6.752, 6.409], [8.934, 8.699, 5.394], [9.862, 0.129, 11.598], [0.826, 1.489, 23.019], [0.786, 2.163, 16.092], [3.42, 3.239, 21.934], [7.453, 8.556, 19.268], [8.669, 6.739, 21.911], [8.82, 3.162, 19.801], [2.304, 4.988, 21.638], [6.114, 3.541, 19.608], [7.549, 4.99, 21.626], [4.135, 1.52, 16.246], [4.791, 3.243, 23.407], [7.233, 10.234, 23.444], [6.085, 1.488, 23.03], [8.854, 10.06, 19.777], [3.421, 6.741, 21.931], [7.811, 0.155, 16.513], [8.667, 10.239, 21.91], [1.978, 3.237, 23.455], [2.394, 0.906, 17.138], [0.804, 0.612, 14.853], [2.576, 2.783, 15.429], [6.086, 4.989, 23.027], [10.036, 3.239, 23.386], [0.83, 4.987, 23.021], [0.813, 0.188, 19.365], [5.808, 5.18, 17.479], [9.476, 5.15, 17.735], [4.831, 1.495, 21.448], [4.831, 8.489, 21.447], [7.234, 6.739, 23.442], [1.976, 6.74, 23.448], [3.326, 10.154, 19.814], [7.55, 8.488, 21.623], [10.078, 1.492, 21.429], [10.298, 8.762, 17.421], [6.135, 7.084, 19.173], [10.078, 8.493, 21.431], [8.754, 9.65, 14.954], [3.25, 3.3, 19.84], [6.087, 8.487, 23.026], [4.564, 4.831, 19.306], [7.234, 3.24, 23.444], [0.83, 8.49, 23.018], [4.384, 8.444, 17.326], [3.419, 10.242, 21.93], [4.79, 10.242, 23.402], [5.976, 9.89, 19.593], [1.975, 10.24, 23.451], [2.473, 1.387, 19.043], [8.783, 7.062, 19.755], [6.042, 1.505, 19.54], [4.572, 1.556, 18.271], [10.037, 6.74, 23.385], [4.79, 6.741, 23.407], [6.127, 0.702, 15.665], [4.373, 8.466, 19.226], [3.879, 0.711, 14.449], [0.182, 9.256, 15.566], [0.808, 2.661, 18.329], [9.646, 1.484, 19.012], [8.667, 3.24, 21.911], [0.187, 8.691, 19.358], [2.302, 1.492, 21.636], [10.078, 4.988, 21.433], [9.681, 0.996, 16.966], [2.305, 8.493, 21.637], [4.828, 4.994, 21.448], [1.148, 5.744, 16.387], [10.034, 10.245, 23.384], [7.549, 1.489, 21.632], [7.897, 6.41, 15.356], [9.738, 5.491, 15.825], [2.215, 10.312, 13.47], [6.362, 8.488, 14.325], [4.309, 5.894, 15.432], [1.23, 7.128, 19.246], [9.524, 1.65, 12.031], [8.254, 7.843, 14.043], [5.641, 10.387, 13.528], [3.398, 4.566, 17.605], [3.66, 6.6, 19.802], [3.77, 2.984, 13.541], [2.947, 6.815, 12.764], [2.043, 8.823, 14.911], [7.374, 8.897, 17.301], [5.945, 7.369, 16.229], [7.808, 5.038, 19.061], [2.283, 6.721, 14.739], [10.252, 7.354, 14.676], [5.707, 2.437, 12.556], [7.563, 1.285, 18.273], [1.185, 5.134, 18.461]]}, "notes_on_the_results": {"known_limit": "Where our DFT code holds a lanthanide's 4f shell in the core, it uses pslibrary's PAW files with an added f projector. That projector was set by agreement with VASP, so a repeat in VASP isn't wholly independent. "}, "run_times": ["melt and quench of 2 cells with the learned potential PET-MAD, 64 runs (164 atoms): 1,965 to 4,419 s each on 4 vCPUs (AMD EPYC, Intel Xeon).", "r²SCAN relaxation in our DFT code, 128 runs (164 atoms): 109 to 863 s each on 16 vCPUs (AMD EPYC, Intel Xeon).", "HSE06 single point in our DFT code, 4 runs (164 atoms): 542 to 845 s each on 16 vCPUs (AMD EPYC, Intel Xeon)."]}